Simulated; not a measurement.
{"formula": "AlNbO4", "space_group": "Pbcn", "property": "elastic stiffness", "method": {"name": "r²SCAN, from the stresses under strains of about 1% with the atoms relaxed, at 0 K", "program": "dft", "known_error": "In our tests of r²SCAN on semiconductors and insulators without moments, the bulk modulus was typically 6% from the measured one (167 crystals), and the shear modulus 4%, mostly too high (57)."}, "notes": ["The constants are the independent ones, in Voigt's notation, with x along a and y in the plane of a and b.", "The first three moduli are a polycrystal's, as Hill's means of Reuss's and Voigt's bounds, and they give the sound speeds and the Debye temperature. The hydrostatic bulk modulus is a single crystal's, in the limit of zero pressure. The minimum conductivity is Cahill's estimate of what vibrations alone would carry in the same solid fully disordered, at high temperature, and isn't the crystal's.", "An elastically stable crystal can still have unstable vibrations.", "The remaining notes are on the crystal's structure and ground state.", "In a wide-gap oxide of Ti, V, Nb, Ta, Mo or W, the gap in r²SCAN is typically 0 to 15% below the measured edge of absorption, by our tests."], "structure": {"cell": {"a": 4.478, "b": 11.299, "c": 4.759}, "sites": [["Al", "4c", 0, 0.0662, 0.25], ["Nb", "4c", 0, 0.3331, 0.25], ["O", "8d", 0.2266, 0.1869, 0.0806], ["O", "8d", 0.2324, 0.0572, 0.5773]], "relaxed_in": "r²SCAN", "starting_structure": "a guess, made by putting other elements into another crystal's structure, and relaxing or resizing it with learned potentials"}, "values": {"bulk_modulus_GPa": 249, "shear_modulus_GPa": 120, "young_modulus_GPa": 310, "poisson_ratio": 0.29, "elastically_stable": true, "elastic_constants_GPa": {"C11": 388, "C12": 176, "C13": 181, "C22": 413, "C23": 164, "C33": 400, "C44": 117, "C55": 207, "C66": 78.8}, "density_g_per_cm3": 5.07, "hydrostatic_bulk_modulus_GPa": 249, "bulk_modulus_bounds_GPa": [249, 249], "shear_modulus_bounds_GPa": [114, 126], "universal_anisotropy_index": 0.52, "bulk_over_shear_modulus": 2.08, "young_moduli_along_x_y_z_GPa": [276, 313, 295], "linear_compressibilities_along_x_y_z_per_TPa": [1.35, 1.31, 1.35], "longitudinal_sound_speed_km_per_s": 8.98, "transverse_sound_speed_km_per_s": 4.87, "mean_sound_speed_km_per_s": 5.43, "debye_temperature_K": 749, "minimum_lattice_thermal_conductivity_W_per_m_K": 2.2}, "ground_state": {"method": "r²SCAN", "program": "dft", "energy_above_hull_meV_per_atom": 17, "magnetic_order": "none"}, "notes_on_the_results": {"notes": ["The remaining notes are on the crystal's structure and ground state.", "The crystal lies 17 meV per atom above another structure of this formula, one from the Materials Project in space group C2/m."]}, "run_times": {"this_property": ["r²SCAN relaxation in a fixed cell for the elastic constants, 7 runs (24 atoms, 80 k-points): from 7 s (1 step) to 26 s (5 steps) on 16 vCPUs (AMD EPYC), summing to 2.0 min."]}}